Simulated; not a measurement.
{"reaction": "Rh(hfac)(cod) + NH3 → Rh(NH2)(cod) + Hhfac", "what": "Exchange of hfac in (1,5-cyclooctadiene)(hexafluoroacetylacetonato)rhodium with NH3, in the gas", "ligands": {"hfac": "hexafluoroacetylacetonato", "cod": "1,5-cyclooctadiene", "NH2": "amido"}, "about": "Each species is calculated as one uncharged molecule in vacuum, in its lowest form found, whatever its form in a real solid, liquid or vapour. Molecules are chosen to fill series, and some have never been made.", "series": ["Exchange of X in Rh(cod)X with NH3, in the gas"], "method": {"program": "The DFT code, in Gaussian basis sets, with all electrons and scalar relativity (X2C).", "structures": "Shapes, conformers and spins were searched with the learned potential OrbMol-v2. The lowest few of each spin were then relaxed in PBE0-D3(BJ), which also gave the harmonic vibrations. That used x2c-TZVPPall on C and H, and the energies' basis on other atoms.", "energies": "Single points on those structures, each with a search for lower electronic states, in x2c-TZVPPall (quadruple zeta from K on) with added diffuse functions, and with no counterpoise correction. Open shells are unrestricted, and so is a singlet where that lowers it. Each species has the spin that is lowest in ωB97M-V, which is the main method. ωB97M(2) is a double hybrid. Its second-order term can fail badly for a partly filled d shell, above all in the first row.", "thermal_terms": "An ideal gas at 1 bar, of rigid rotors with PBE0-D3(BJ)'s unscaled harmonic vibrations. The entropy of modes under about 100 cm⁻¹ is damped by Grimme's formula. Only one conformer counts, so entropies and free energies of floppy molecules are rough. All the methods share these terms, and the spin–orbit shift.", "charges_and_bond_orders": "Intrinsic charges and spin populations come from the DFT code's own form of intrinsic atomic orbitals, and bond orders are Wiberg–Mayer indices in similar orbitals.", "spin_orbit_coupling": "Its shift is that of self-consistent two-component PBE0, in a triple-zeta basis with spin–orbit core potentials on heavy atoms. A light degenerate radical has its first-order lowering instead, and a free F, Cl or Br atom has its hydride's shift plus that lowering (an atom's from the DFT code's built-in PBE atom)."}, "check_against_measurements": "This reaction counts as unchecked, as the check had too few cases like it. On 30 measured exchange enthalpies (nearly all the mean, per ligand, of replacing all of a centre's halides, methyls or hydrides with HF or water), ωB97M-V is off by a mean of 5 kJ/mol (11%), and passes the marks that were set beforehand.", "check_of_the_search": "Of 139 random reactions that were searched again, with 2.5 times the effort and other random starts, 0 of 263 species and 2 of 32 saddles came out over 4 kJ/mol lower. The largest fall in a barrier was 41 kJ/mol (13%). The reaction enthalpies moved by a mean of 0.1 kJ/mol (0.04%). That leaves out 1 whose repeat hadn't ended.", "products_less_reactants": {"enthalpy_at_298_K_kJ_per_mol": {"ωB97M-V": 208.1, "PBE0-D3(BJ)": 196.0, "r²SCAN-D4": 203.4, "ωB97M(2)": 214.0}, "agreement": "The 4 values agree on its sign. They span 18 kJ/mol, or 9% of ωB97M-V's.", "its_parts_kJ_per_mol": {"ωB97M-V electronic energy": 212.6, "spin–orbit shift": -0.1, "PBE0-D3(BJ) zero-point energy": -0.2, "heating to 298 K": -4.1}, "PBE0-D3(BJ)_entropy_at_298_K_J_per_mol_K": 59, "ωB97M-V_Gibbs_energy_at_1_bar_kJ_per_mol": {"298 K": 190, "500 K": 176, "700 K": 162}, "D3(BJ)_dispersion's_part_of_PBE0's_value_kJ_per_mol": 9.6}, "barrier": {"path": "One step, in the reactant's spin, in which one molecule of the co-reactant binds to the centre, and passes a hydrogen to the leaving ligand's donor atom. No other mechanism was searched, and one may be faster. Any complex of the two reactants isn't calculated here. Where a Lewis acid meets a base such as NH3 or H2O, the barrier from their complex can be higher by 100 kJ/mol or more.", "no_result": "In 32 tries the learned potential OrbMol-v2 found no saddle point that joins these reactants and products. That doesn't show that there is none."}, "species": [{"species": "Rh(hfac)(cod)", "name": "(1,5-cyclooctadiene)(hexafluoroacetylacetonato)rhodium", "formula": "C13H13F6O2Rh", "spin": "singlet", "spins_tried": ["singlet", "triplet"], "starts_relaxed": {"by the learned potential": 54, "by DFT, until clearly higher": 4}, "in_PBE0-D3(BJ)": {"bonds_to_the_centre": [{"ligand": "hfac", "count": 1, "binds": "by 2 of its 2 possible donor atoms", "distances_Å": {"Rh–O": [2.054, 2.055]}, "sum_of_those_bonds'_orders": 0.63, "ligand's_intrinsic_charge_e": -0.59}, {"ligand": "cod", "count": 1, "binds": "by 4 of its 4 possible donor atoms", "distances_Å": {"Rh–C": [2.093, 2.093, 2.107, 2.107]}, "sum_of_those_bonds'_orders": 2.05, "ligand's_intrinsic_charge_e": -0.05}], "angles_degrees": {"O–Rh–O": [90], "O–Rh–cod": [135]}, "centre's_charge_e": {"intrinsic": 0.65, "Bader": 0.67}, "dipole_moment_D": 3.61, "highest_filled_level_eV": -6.47, "orbital_gap_eV": 4.02, "zero_point_energy_kJ_per_mol": 660.6, "entropy_at_298_K_J_per_mol_K": 608, "strongest_harmonic_infrared_bands_[cm⁻¹,km/mol]": [[1195, 469], [1222, 167], [1236, 493], [1283, 408], [1686, 387]], "atoms_Å": "Rh 0.000 0.000 0.000; F -4.608 0.934 0.255; C -3.905 1.794 -0.484; F -4.401 3.014 -0.271; F -4.103 1.492 -1.768; C -2.411 1.687 -0.140; O -1.951 0.542 -0.350; C -1.762 2.818 0.346; C -0.415 2.833 0.695; C 0.189 4.147 1.217; F 0.675 3.971 2.447; F 1.192 4.535 0.429; F -0.698 5.142 1.269; O 0.422 1.903 0.650; H -2.330 3.726 0.457; C 2.219 -1.110 -1.621; C 1.136 -2.180 -1.775; C -0.188 -1.720 -1.203; C -0.616 -1.998 0.098; C 0.180 -2.728 1.146; C 1.630 -2.243 1.228; C 1.746 -0.771 0.894; C 2.039 -0.278 -0.380; H 3.219 -1.561 -1.640; H 2.176 -0.433 -2.478; H 1.439 -3.111 -1.294; H 1.006 -2.416 -2.832; H -0.960 -1.479 -1.928; H -1.687 -1.962 0.278; H -0.309 -2.555 2.108; H 0.140 -3.811 0.975; H 2.014 -2.413 2.235; H 2.270 -2.820 0.560; H 1.954 -0.110 1.731; H 2.463 0.721 -0.432"}}, {"species": "NH3", "name": "ammonia", "formula": "H3N", "smiles": "N", "spin": "singlet"}, {"species": "Rh(NH2)(cod)", "name": "amido(1,5-cyclooctadiene)rhodium", "formula": "C8H14NRh", "spin": "singlet", "spins_tried": ["singlet", "triplet"], "starts_relaxed": {"by the learned potential": 54, "by DFT, until clearly higher": 4}, "in_PBE0-D3(BJ)": {"bonds_to_the_centre": [{"ligand": "NH2", "count": 1, "distances_Å": {"Rh–N": 1.947}, "bond_order": 0.73, "relaxed_force_constant_N_per_m": 271, "ligand's_intrinsic_charge_e": -0.43}, {"ligand": "cod", "count": 1, "binds": "by 4 of its 4 possible donor atoms", "distances_Å": {"Rh–C": [2.034, 2.059, 2.123, 2.145]}, "sum_of_those_bonds'_orders": 2.16, "ligand's_intrinsic_charge_e": -0.2}], "angles_degrees": {"N–Rh–cod": [144]}, "centre's_charge_e": {"intrinsic": 0.63, "Bader": 0.56}, "dipole_moment_D": 1.82, "highest_filled_level_eV": -5.66, "orbital_gap_eV": 4.35, "zero_point_energy_kJ_per_mol": 546.1, "entropy_at_298_K_J_per_mol_K": 413, "strongest_harmonic_infrared_bands_[cm⁻¹,km/mol]": [[578, 49], [594, 61], [3017, 90], [3065, 73], [3102, 61]], "atoms_Å": "Rh 0.000 0.000 0.000; N -0.727 -1.490 1.021; H -0.201 -2.337 1.211; H -1.138 -1.213 1.909; C 2.021 -0.862 -1.938; C 1.608 0.500 -2.515; C 0.404 1.082 -1.808; C 0.511 1.935 -0.710; C 1.799 2.412 -0.088; C 2.751 1.256 0.222; C 1.993 -0.023 0.518; C 1.705 -1.003 -0.473; H 3.087 -1.049 -2.119; H 1.480 -1.653 -2.463; H 1.387 0.387 -3.578; H 2.439 1.206 -2.455; H -0.520 1.109 -2.379; H -0.358 2.559 -0.495; H 1.543 2.920 0.845; H 2.289 3.163 -0.719; H 3.438 1.085 -0.610; H 3.376 1.515 1.079; H 2.080 -0.389 1.538; H 1.625 -2.033 -0.133"}}, {"species": "Hhfac", "name": "hexafluoroacetylacetone (enol)", "formula": "C5H2F6O2", "smiles": "O=C(/C=C(\\O)C(F)(F)F)C(F)(F)F", "spin": "singlet"}], "run_times": ["search over shapes, conformers and spins, with the learned potential OrbMol-v2, 4 runs (4 to 35 atoms): 11 to 435 s each on 4 vCPUs (AMD EPYC, Intel Xeon).", "PBE0-D3(BJ) relaxations and vibrations, in the DFT code (35 atoms): 1,273 s on 16 vCPUs (AMD EPYC).", "single points in four functionals, with PBE0's charges and bond orders, in the DFT code (35 atoms): 468 s on 16 vCPUs (AMD EPYC).", "PBE0-D3(BJ) relaxations and vibrations, in the DFT code (4 atoms): 7 s on 4 vCPUs (AMD EPYC).", "single points in four functionals, with PBE0's charges and bond orders, in the DFT code (4 atoms): 15 s on 4 vCPUs (AMD EPYC).", "PBE0-D3(BJ) relaxations and vibrations, in the DFT code, 2 runs (15 to 24 atoms): 81 to 799 s each on 8 vCPUs (AMD EPYC).", "single points in four functionals, with PBE0's charges and bond orders, in the DFT code, 2 runs (15 to 24 atoms): 58 to 567 s each on 8 vCPUs (AMD EPYC).", "PBE0 single points without and with spin–orbit coupling, in the DFT code (35 atoms): 62 s on 16 vCPUs (AMD EPYC).", "PBE0 single points without and with spin–orbit coupling, in the DFT code (4 atoms): 3 s on 4 vCPUs (AMD EPYC).", "PBE0 single points without and with spin–orbit coupling, in the DFT code, 2 runs (15 to 24 atoms): 8 to 44 s each on 8 vCPUs (AMD EPYC).", "search for the saddle point, with the learned potential OrbMol-v2 (39 atoms): 1,502 s on 4 vCPUs (AMD EPYC)."]}